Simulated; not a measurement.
{"formula": "Fe7Al3H2", "space_group": "Cmmm", "property": "Mössbauer parameters", "of": {"nucleus": "57Fe"}, "method": {"name": "r²SCAN", "program": "dft", "known_error": ""}, "notes": ["The parameters are for atoms at rest. Velocities are for the γ ray of 14.41 keV. The splitting has the sign of eQVzz, for the excited level's tabulated quadrupole moment Q of +160 mb (Stone, IAEA, INDC(NDS)-0833, 2021). A site's number counts its element's sites in the structure's order.", "The isomer shift is against α-iron, at room temperature, from the density at the nucleus by a straight line that is fitted to the measured shifts of 37 sites. A negative field opposes the moment. The field's orbital and dipolar parts are left out. It isn't given as a value for a metal that is under two thirds Fe or has a platinum metal, since in our tests it was 8 to 20 T too small in FeNi, FePt and FeRh, so a small one can even have the wrong sign.", "The gradients are those of the magnetic state, whose order, uneven filling of the orbitals or slight distortion can give a site a gradient or an asymmetry that the structure's symmetry forbids.", "Where the asymmetry is near 1, the signs and Vzz's axis say little.", "The remaining notes are on the crystal's structure and ground state.", "r²SCAN can give a metal moments that are too large, or that the real one lacks, and can choose the wrong order."], "caution": "Some of these results are doubtful; see the notes after them.", "values": {"sites": {"Fe1": {"isomer_shift_mm_per_s": 0.28, "quadrupole_splitting_mm_per_s": -0.2, "Vzz_1e21_V_per_m2": -1.18, "asymmetry": 0.12, "Vzz_axis": "along b (towards a neighbouring H)", "contact_hyperfine_field_T": null, "spin_moment_in_atomic_sphere_μB": 2.35}, "Fe2": {"isomer_shift_mm_per_s": 0.23, "quadrupole_splitting_mm_per_s": 0.44, "Vzz_1e21_V_per_m2": 2.65, "asymmetry": 0.06, "Vzz_axis": "along c", "contact_hyperfine_field_T": null, "spin_moment_in_atomic_sphere_μB": 2.39}, "Fe3": {"isomer_shift_mm_per_s": 0.29, "quadrupole_splitting_mm_per_s": -0.17, "Vzz_1e21_V_per_m2": -0.94, "asymmetry": 0.83, "Vzz_axis": "along a (towards a neighbouring H)", "contact_hyperfine_field_T": null, "spin_moment_in_atomic_sphere_μB": 2.38}, "Fe4": {"isomer_shift_mm_per_s": 0.29, "quadrupole_splitting_mm_per_s": -0.17, "Vzz_1e21_V_per_m2": -0.89, "asymmetry": 0.9, "Vzz_axis": "along c (towards a neighbouring H)", "contact_hyperfine_field_T": null, "spin_moment_in_atomic_sphere_μB": 2.36}}, "mean_isomer_shift_mm_per_s": 0.27}, "structure": {"cell": {"a": 3.68, "b": 18.623, "c": 3.717}, "sites": [["Fe", "2a", 0, 0, 0], ["Fe", "4i", 0, 0.2023, 0], ["Fe", "4i", 0, 0.4006, 0], ["Fe", "4j", 0, 0.0991, 0.5], ["Al", "2c", 0.5, 0, 0.5], ["Al", "4j", 0, 0.3026, 0.5], ["H", "4i", 0, 0.1004, 0]], "relaxed_in": "r²SCAN", "starting_structure": "a calculated one, made by putting other elements into a structure from the Materials Project or the Crystallography Open Database and relaxing it with the learned potential PET-OMat"}, "ground_state": {"method": "r²SCAN", "program": "dft", "energy_above_hull_meV_per_atom": 43, "magnetic_order": "ferromagnetic"}, "notes_on_the_results": {"notes": ["At Fe1 the calculation gives a contact hyperfine field of −20.6 T.", "At Fe2 the calculation gives a contact hyperfine field of −13.6 T.", "At Fe3 the calculation gives a contact hyperfine field of −18.8 T.", "At Fe4, a coarser mesh of k-points changes the quadrupole splitting by 0.01 mm/s.", "At Fe4 the calculation gives a contact hyperfine field of −21.5 T.", "By Löwdin's projections, Fe1's d orbitals hold 6.82 electrons, and dxy + dx²−y² − (dxz + dyz)/2 − dz² is +0.01, with z along the axis of Vzz; Fe2's d orbitals hold 6.80 electrons, and dxy + dx²−y² − (dxz + dyz)/2 − dz² is +0.04, with z along the axis of Vzz; Fe3's d orbitals hold 6.81 electrons, and dxy + dx²−y² − (dxz + dyz)/2 − dz² is 0.00, with z along the axis of Vzz. These counts move charge from anions to cations, so they compare only between sites with like neighbours, and to about 0.03 electron. A positive imbalance makes Vzz more positive, but uneven p orbitals, which aren't counted, often outweigh it."]}, "run_times": {"this_property": ["r²SCAN single point with electric field gradients, 2 runs (12 atoms, spin-polarised): 46 s (720 k-points) and 78 s (1,440 k-points) on 16 vCPUs (Intel Xeon).", "r²SCAN single point (12 atoms, 720 k-points, spin-polarised): 47 s on 16 vCPUs (Intel Xeon).", "Together these used 46 vCPU-minutes."]}}